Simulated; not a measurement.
{"formula": "Sr3YFe2O9", "space_group": "P-3m1", "property": "relaxed structure and formation energy", "method": {"name": "r²SCAN+U (U = 2.5 eV on Fe)", "program": "dft", "known_error": "On oxides and halides with a U in our tests, it missed measured formation enthalpies by 0.03 eV per atom and volumes by 1% on average. Its competing phases and elements may have used any of our builds. Put on one zero, their energies agreed within 0.13 meV per atom in nine of ten, but about one magnetic run in fifty ended in another state."}, "notes": ["A learned potential took the relaxation's first steps, and DFT finished it. No distortion of lower symmetry was looked for, except any that an order of spins or orbitals brings, so the crystal may be unstable against one.", "The hull is built from a list of measured and predicted phases of these elements, in the same method. Most of those were relaxed by a learned potential and then loosely by DFT, which in a few left the potential's cell as it was.", "The energies of the metals with a U, and of O₂, F₂ and Cl₂, each have a shift that is fitted to measured formation enthalpies.", "The states at the Fermi level are averaged over about 0.1 eV.", "A label such as Sr1 counts that element's sites, in the structure's order.", "The formation energy is relative to fcc Sr (ferromagnetic in r²SCAN, unlike the real metal; the moments lower that metal by about 8 meV per Sr atom), hcp Y (ferromagnetic in r²SCAN, unlike the real metal; the moments lower that metal by about 40 meV per Y atom), Fe's fitted energy and O₂'s fitted energy.", "Our list of phases has no other structure of this formula, so none was compared.", "r²SCAN+U can choose the wrong magnetic order, or give one to a crystal that really has none."], "caution": "Some of these results are doubtful; see the notes after them.", "values": {"formation_energy_eV_per_atom": -2.512, "energy_above_hull_meV_per_atom": 77, "band_gap_eV": 0.0, "states_at_fermi_level_per_eV_per_atom": 0.14, "unenhanced_sommerfeld_coefficient_mJ_per_K2_per_mol_of_atoms": 0.32, "density_g_per_cm3": 5.33, "volume_Å3_per_atom": 12.61, "magnetic_order": "ferromagnetic", "kind_of_order_is_decided_in_this_method": true, "net_moment_μB_per_formula_unit": 7.0, "dimensions_of_bonding": 3, "is_polar": false, "nearest_neighbours_Å": {"Fe–O": 1.84, "Y–O": 2.16, "Sr–O": 2.67}, "neighbours": {"Sr1": "12 O (6 at 2.76 and 6 at 2.79 Å) [SrO₁₂ cuboctahedron]", "Sr2": "12 O (3 at 2.67, 6 at 2.80 and 3 at 3.09 Å) [SrO₁₂ cuboctahedron]", "Y": "6 O at 2.16 Å [YO₆ octahedron, angles 86 to 94°]", "Fe": "6 O (3 at 1.84 and 3 at 1.97 Å) [FeO₆ octahedron]", "O1": "2 Fe at 1.97 Å (180° apart) and 4 Sr (2 at 2.67 and 2 at 2.79 Å)", "O2": "1 Fe at 1.84 Å, 1 Y at 2.16 Å and 4 Sr (1 at 2.76, 2 at 2.80 and 1 at 3.09 Å)"}, "shortest_distances_of_other_pairs_Å": {"Sr–Fe": 3.26, "Sr–Y": 3.5, "Sr–Sr": 3.87, "Fe–Fe": 3.94}, "lowest_mixture_of_other_formulas": [{"formula": "Sr4Fe3O10", "space_group": "I4/mmm", "share_of_atoms": 0.756, "formation_energy_eV_per_atom": -2.356, "structure_is_from": "Alexandria"}, {"formula": "Y2O3", "space_group": "Ia-3", "share_of_atoms": 0.111, "formation_energy_eV_per_atom": -3.96, "structure_is_from": "the Materials Project"}, {"formula": "SrO2", "space_group": "C2/c", "share_of_atoms": 0.067, "formation_energy_eV_per_atom": -2.196, "structure_is_from": "OQMD"}, {"formula": "Y2O2(O2)", "space_group": "C2/m", "share_of_atoms": 0.067, "formation_energy_eV_per_atom": -3.329, "structure_is_by_analogy": true}], "energy_above_that_mixture_meV_per_atom": 77}, "structure": {"cell": {"a": 5.587, "c": 6.997}, "sites": [["Sr", "1a", 0, 0, 0], ["Sr", "2d", "1/3", "2/3", 0.3046], ["Y", "1b", 0, 0, 0.5], ["Fe", "2d", "1/3", "2/3", 0.8387], ["O", "3e", 0.5, 0, 0], ["O", "6i", 0.1764, 0.8236, 0.6897]], "relaxed_in": "r²SCAN+U (U = 2.5 eV on Fe)", "before_relaxation": {"source": "a calculated one from the Alexandria database", "space_group": "P-3m1", "cell": {"a": 5.679, "c": 7.123}, "sites": [["Sr", "1a", 0, 0, 0], ["Sr", "2d", "1/3", "2/3", 0.3014], ["Y", "1b", 0, 0, 0.5], ["Fe", "2d", "1/3", "2/3", 0.8384], ["O", "3e", 0.5, 0, 0], ["O", "6i", 0.1747, 0.8253, 0.6896]]}}, "notes_on_the_results": {"notes": ["Through its 12 O, Sr1 shares faces with 6 Sr, 2 Y and 6 Fe, and corners with 12 Sr. Through its 12 O, Sr2 shares faces with 6 Sr, 3 Y and 5 Fe, and corners with 12 Sr. Through its 6 O, Y shares faces with 8 Sr, and corners with 6 Fe. Through its 6 O, Fe shares faces with 8 Sr, and corners with 3 Y and 3 Fe (Fe–O–Fe 180°).", "The SrO₂ in the mixture lies 9 meV per atom below a measured form, which is in space group I4/mmm (COD 1010114).", "The Fe ions lie on a symmetry axis and, by a rough count from the net moment, may have their d level partly filled, and no run started from a Jahn–Teller distortion that alternates from ion to ion. So r²SCAN+U could have missed a gap that needs such a distortion, or an order of the orbitals or charges.", "Occupations of the d shells' natural orbitals, out of 1 for each spin, with U = 2.5 eV on Fe: Fe, majority 0.99 × 3, 0.80 × 2 and minority 0.36 × 2, 0.17 × 3.", "The electrons with a U may settle in several states, and this is the lowest that a search found in this cell.", "The crystal comes out as a metal with its U, which suits insulators: a U favours moments, and an order of charges or orbitals that would open a gap can be missed."]}, "run_times": {"relaxation_and_ground_state": ["The learned potential PET-OMat, first guess at the structure, which DFT may not use (15 atoms): 8 s on 4 vCPUs (Intel Xeon).", "r²SCAN+U single point, 17 runs (15 atoms): from 8 s (36 k-points, spin-polarised, light settings) to 36 s (4×4×4 k-mesh, spin-polarised) on 4 vCPUs (AMD EPYC), summing to 6.0 min.", "r²SCAN+U single point, 12 runs (spin-polarised): from 11 s (15 atoms, 384 k-points, light settings) to 3.6 min (60 atoms, 288 k-points) on 16 vCPUs (AMD EPYC), summing to 9.1 min.", "r²SCAN+U search for the lowest filling of the orbitals, 2 runs (15 atoms, 18 k-points, spin-polarised, light settings): 10 to 98 s each on 4 vCPUs (AMD EPYC).", "r²SCAN+U relaxation, 4 runs (spin-polarised): from 18 s (15 atoms, 288 k-points, 6 steps) to 2.4 min (60 atoms, 80 k-points, 7 steps) on 16 vCPUs (AMD EPYC), summing to 4.2 min.", "r²SCAN+U single point with band energies, 2 runs (15 atoms, 1,152 k-points, spin-polarised): 22 s (bands at 7 k-points) and 38 s (bands at 131 k-points) on 16 vCPUs (AMD EPYC).", "Together these used 4.4 vCPU-hours."]}}